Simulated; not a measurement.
{"formula": "Ca2GaGe", "space_group": "P2_1/m", "property": "electric field gradients and quadrupole couplings", "method": {"name": "r²SCAN", "program": "dft", "known_error": "In our tests on 74 crystals, 83 quadrupole couplings of various elements lay typically 10% from the measured ones, and within 25% four times in five, though small ones can be far off."}, "notes": ["The gradients are for atoms at rest. Vzz is the tensor's principal value of largest size. A coupling is the size of eQVzz/h, for the isotope's tabulated quadrupole moment Q (Stone, IAEA, INDC(NDS)-0833, 2021). A site's number counts its element's sites in the structure's order."], "caution": "Some of these results are doubtful; see the notes after them.", "values": {"sites": {"Ca1": {"Vzz_1e21_V_per_m2": 0.66, "asymmetry": 0.1, "isotope": "43Ca", "quadrupole_coupling_size_MHz": 0.649, "highest_NQR_line_MHz": 0.139}, "Ca2": {"Vzz_1e21_V_per_m2": 0.71, "asymmetry": 1.0, "isotope": "43Ca", "quadrupole_coupling_size_MHz": 0.703, "highest_NQR_line_MHz": 0.135}, "Ga": {"Vzz_1e21_V_per_m2": 2.59, "asymmetry": 0.43, "Vzz_axis": "along b", "isotope": "69Ga", "quadrupole_coupling_size_MHz": 10.7, "highest_NQR_line_MHz": 5.51}, "Ge": {"Vzz_1e21_V_per_m2": 1.82, "asymmetry": 0.02, "isotope": "73Ge", "quadrupole_coupling_size_MHz": 8.6, "highest_NQR_line_MHz": 1.43}}}, "structure": {"cell": {"a": 5.946, "b": 4.128, "c": 8.67, "beta": 107.35}, "sites": [["Ca", "2e", 0.2055, 0.25, 0.4277], ["Ca", "2e", 0.7129, 0.25, 0.9324], ["Ga", "2e", 0.6403, 0.25, 0.2852], ["Ge", "2e", 0.1487, 0.25, 0.7849]], "relaxed_in": "r²SCAN", "starting_structure": "a calculated one from the Alexandria database"}, "ground_state": {"method": "r²SCAN", "program": "dft", "energy_above_hull_meV_per_atom": 12, "magnetic_order": "none"}, "notes_on_the_results": {"notes": ["By Löwdin's projections, Ga's p orbital along the axis of Vzz holds 0.69 electrons, and the two across it 0.93 each on average. These counts move charge from anions to cations, so they compare only between sites with like neighbours, and to about 0.03 electron. In our tests such counts followed large changes of a gradient, but not always those of about 10%.", "At Ca1, Ca2 and Ge, a coarser mesh of k-points may change the gradient by up to a quarter, or by 0.04 × 10²¹ V/m² where it is small.", "Where the asymmetry is near 1, Vzz's sign and axis say little.", "The remaining notes are on the crystal's structure and ground state.", "The crystal lies 12 meV per atom above another structure of this formula, one built by analogy with a form of Ca₂GaSi, in space group Amm2."]}, "run_times": {"this_property": ["r²SCAN single point with electric field gradients, 2 runs (8 atoms): 18 s (968 k-points) and 28 s (1,950 k-points) on 16 vCPUs (AMD EPYC).", "r²SCAN single point (8 atoms, 420 k-points): 12 s on 16 vCPUs (AMD EPYC).", "Together these used 15 vCPU-minutes."]}}